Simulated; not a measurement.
{"formula": "MoTe2", "space_group": "P6_3/mmc", "property": "a dopant's or impurity's charge states, levels and formation energy", "of": {"defect": "interstitial Ag"}, "series": ["Guests between the atoms in MoTe2 (P6_3/mmc)", "Ag between the atoms in different crystals"], "results": {"r²SCAN+rVV10": {"method": {"name": "r²SCAN+rVV10 supercell at one k-point, searched from several starting structures in PBEsol, corrected for its size, and set against HSE06's band edges, with the energies of the states that are stable or nearly so from a larger supercell of 114 atoms at four k-points", "program": "VASP 6.6.1 for the supercells and the alignment of the band edges, and our DFT code for the host's permittivities, gap in HSE06 and competing phases, with our own scripts for the search, the relaxations and the size correction", "known_error": "As it's run here, against 10 measured levels of interstitials (all in Si or Ge), this method was 0.08 eV off on average, or 7% of the gap (18% at worst), where guessing mid-gap is 27% off. Any that it didn't find in the gap (2) count as at its edge. That passed our mark. As it's run here, against 33 measured levels of 4d and 5d metals on a site (21 in Si or Ge), this method was 0.18 eV off on average, or 14% of the gap (35% at worst), and mostly too high, where guessing mid-gap is 26% off. Any that it didn't find in the gap (5) count as at its edge. That passed our mark. The tests of the method as it's run here weren't blind: the calculation, and our rules for which values count, were refined after results on those cases had been seen, though nothing was fitted to them. Formation energies were checked only for 8 interstitial 3d metals in Si, and were 0.43 eV (16%) from measured ones on average, and mostly too low.", "formation_energies": "They are VASP's, all lowered by 0.05 eV, which is our DFT code's difference from it on single points at a charge of +1, each with its own elements. That is because VASP's PAW files here are lighter."}, "values": {"host_band_gap_in_HSE06_eV": 1.19, "stable_charges": [1, 0], "transition_levels": [{"charges": "+1/0", "above_valence_band_eV": 1.12, "below_conduction_band_eV": 0.07, "kind": "probably a shallow donor"}], "formation_energy_with_fermi_level_at_valence_band_top_eV": {"+1": 0.76, "0": 1.88}, "formation_energy_with_fermi_level_in_mid_gap_eV": 1.36, "growth_for_these_energies": {"favours_the_defect": "most", "chemical_potentials_from_elements_at_0_K_eV": {"Ag": 0.0}, "in_equilibrium_with": ["elemental Ag"]}, "unpaired_electrons": {"+1": 0, "0": 1}}, "bader_charges": {"method": "Bader's partition of r²SCAN+rVV10's density in our DFT code, on VASP's structures and spins, in units of e. They are usually much smaller than formal charges.", "by_the_cell's_charge": {"+1": {"guest": 0.22, "nearest_neighbours": [{"element": "Te", "count": 6, "mean_charge": -0.33, "in_the_perfect_crystal": -0.34}]}, "0": {"guest": 0.13, "nearest_neighbours": [{"element": "Te", "count": 6, "mean_charge": -0.34, "in_the_perfect_crystal": -0.34}]}}}, "second_code": {"method": "Our DFT code repeated the stable states in r²SCAN+rVV10 as single points on VASP's structures and spins, with its own PAW files and its own energies of the elements. It then searched each for a lower electronic state, with the spin free and the atoms held. The structures, the band edges, any change in a larger supercell and any hydrogen-like estimate are taken from the first calculation, so those aren't checked.", "levels_above_valence_band": {"(+1/0)": {"VASP_eV": 1.12, "dft_eV": 1.12, "difference_as_percent_of_the_gap": 0.3}}, "formation_energy_from_the_elements_in_mid_gap": {"VASP_eV": 1.41, "dft_eV": 1.36, "difference_as_percent": -3.8}, "search_by_charge": {"+1": "It found no state more than 0.05 eV lower.", "0": "It found no state more than 0.05 eV lower."}}}, "HSE06": {"method": {"name": "HSE06 supercell at one k-point, with the atoms relaxed from where r²SCAN+rVV10 left them after a search in PBEsol, and corrected for its size, with r²SCAN+rVV10's changes of energy in a larger supercell of 114 atoms at four k-points", "program": "Our DFT code, after the semilocal runs in VASP 6.6.1, with our own scripts for the search, the relaxations and the size correction", "known_error": "As it's run here, against 9 measured levels of interstitials (all in Si or Ge), this method was 0.13 eV off on average, or 12% of the gap (28% at worst), where guessing mid-gap is 26% off. Any that it didn't find in the gap (2) count as at its edge. That missed our pass mark, since it lacked over a fifth of the levels. It gave no value for 1 more. As it's run here, against 33 measured levels of 4d and 5d metals on a site (21 in Si or Ge), this method was 0.12 eV off on average, or 10% of the gap (32% at worst), and mostly too high, where guessing mid-gap is 26% off. Any that it didn't find in the gap (6) count as at its edge. That passed our mark. The tests of the method as it's run here weren't blind: the calculation, and our rules for which values count, were refined after results on those cases had been seen, though nothing was fitted to them."}, "values": {"host_band_gap_eV": 1.21, "stable_charges": [1, 0], "transition_levels": [{"charges": "+1/0", "above_valence_band_eV": 1.04, "below_conduction_band_eV": 0.16, "doubt": "One of its states may have a widely spread carrier, so it is less sure"}]}}, "DD-RSH-CAM": {"method": {"name": "DD-RSH-CAM supercell at one k-point, with the atoms relaxed from where r²SCAN+rVV10 left them after a search in PBEsol, and corrected for its size, with r²SCAN+rVV10's changes of energy in a larger supercell of 114 atoms at four k-points", "program": "Our DFT code, after the semilocal runs in VASP 6.6.1, with our own scripts for the search, the relaxations and the size correction", "known_error": "As it's run here, against 9 measured levels of interstitials (all in Si or Ge), this method was 0.23 eV off on average, or 20% of the gap (54% at worst), and mostly too high, where guessing mid-gap is 26% off. Any that it didn't find in the gap (2) count as at its edge. That missed our pass mark, since it lacked over a fifth of the levels. It gave no value for 1 more. As it's run here, against 31 measured levels of 4d and 5d metals on a site (21 in Si or Ge), this method was 0.17 eV off on average, or 13% of the gap (32% at worst), and mostly too high, where guessing mid-gap is 25% off. Any that it didn't find in the gap (6) count as at its edge. That passed our mark. It gave no value for 2 more. The tests of the method as it's run here weren't blind: the calculation, and our rules for which values count, were refined after results on those cases had been seen, though nothing was fitted to them."}, "values": {"host_band_gap_eV": 1.14, "stable_charges": [1, 0], "transition_levels": [{"charges": "+1/0", "above_valence_band_eV": 0.98, "below_conduction_band_eV": 0.16, "doubt": "One of its states may have a widely spread carrier, so it is less sure"}]}}}, "agreement": "The functionals r²SCAN+rVV10, HSE06 and DD-RSH-CAM agree that this defect can turn positive (a donor level), and that it is stable at a charge of +1 and 0. A level counts here however deep it is, and needn't dope the crystal. The one level that can be compared is (+1/0): r²SCAN+rVV10, HSE06 and DD-RSH-CAM put it 94%, 86% and 86% of the way up their gaps, and differ by 8% of the gap. These results aren't independent: the hybrids start from r²SCAN+rVV10's structures and spins, or from each other's, and try no other charge, and r²SCAN+rVV10 takes HSE06's band edges.", "formation_energy_from_the_elements_in_mid_gap": {"about": "The guest comes from its element at 0 K, and any atom that it replaces returns to its own, so no compound limits their chemical potentials. The Fermi level is in the middle of HSE06's gap, and each method has its own lowest charge there. The elements have r²SCAN's structures and magnetic orders in each method, but for weak moments and moves worth under 0.05 eV, and any change that r²SCAN found in a larger supercell is added in each. Unless it's noted otherwise, the r²SCAN and rev-vdW-DF2 values are VASP's, shifted by our DFT code's difference from it on single points in r²SCAN. The HSE06 value comes from the same code and supercells as its levels, with no dispersion forces. The rev-vdW-DF2 value comes from single points in VASP on r²SCAN's structures and spins, at each charge within 0.5 eV of the lowest in r²SCAN. HSE06's and rev-vdW-DF2's formation energies haven't been checked against measurements.", "r²SCAN+rVV10": {"program": "VASP, shifted towards our DFT code", "charge": 1, "energy_eV": 1.36}, "HSE06": {"program": "our DFT code", "charge": 1, "energy_eV": 1.38, "by_charge_with_fermi_level_at_valence_band_top_eV": {"+1": 0.78, "0": 1.82}}, "rev-vdW-DF2": {"program": "VASP, shifted towards our DFT code", "charge": 1, "energy_eV": 1.4}, "agreement": {"on_the_sign": "they agree", "spread_eV": 0.04, "spread_as_percent_of_the_mean_size": 3}}, "explaining_quantities": {"about": "These are for the first supercell, and the charges that came out stable, except those whose energy is only an estimate. Each functional relaxes from the last one's structure, and stops once it's predicted to gain under 8 meV more (16 in r²SCAN, after its first step), so distances may be a few hundredths of an Å off its own minimum, or still the last one's. One k-point can split bonds that should be equal, by as much as 6% for a soft centre in a narrow gap, and so a splitting of that size doesn't show a real distortion. A guest's move off its site may be false too. Orbitals are Kohn–Sham ones at the supercell's one k-point, which misses the band edges, and count from that functional's own valence-band top with no correction for the cell's charge, so they aren't transition levels. The nearest atoms needn't all be bonded.", "host_band_edges_on_r²SCAN+rVV10's_structure_with_the_mean_potentials_aligned": {"r²SCAN+rVV10": {"valence_band_top_eV": 0.0, "conduction_band_bottom_eV": 0.86}, "HSE06": {"valence_band_top_eV": -0.25, "conduction_band_bottom_eV": 0.94}}, "host_static_permittivity_in_r²SCAN_principal_values": [8.9, 20.4, 20.4], "r²SCAN+rVV10": {"moments_and_shares": "within VASP's atomic spheres", "by_charge": {"+1": {"nearest_atoms_Å": {"Te": [2.81, 2.81, 2.82, 2.82, 2.82, 2.82]}, "largest_move_of_a_host_atom_Å": 0.16, "the_cell's_moment_μB": 0, "highest_filled_orbital": {"eV": -0.03, "percent_on_the_guest": 0}, "lowest_empty_orbital": {"eV": 0.93, "percent_on_the_guest": 7}}, "0": {"nearest_atoms_Å": {"Te": [2.81, 2.81, 2.81, 2.81, 2.82, 2.82]}, "largest_move_of_a_host_atom_Å": 0.15, "the_cell's_moment_μB": 1, "moment_on_the_guest_μB": 0.06, "highest_filled_orbital": {"eV": 0.85, "percent_on_the_guest": 8}, "lowest_empty_orbital": {"eV": 0.98, "percent_on_the_guest": 7}}}}, "HSE06": {"moments_and_shares": "Hirshfeld's and Voronoi's, in our DFT code", "by_charge": {"+1": {"nearest_atoms_Å": {"Te": [2.83, 2.83, 2.83, 2.83, 2.83, 2.83]}, "largest_move_of_a_host_atom_Å": 0.16, "the_cell's_moment_μB": 0, "highest_filled_orbital": {"eV": -0.03, "percent_on_the_guest": 0}, "lowest_empty_orbital": {"eV": 1.29, "percent_on_the_guest": 8}}, "0": {"nearest_atoms_Å": {"Te": [2.82, 2.82, 2.83, 2.83, 2.83, 2.83]}, "largest_move_of_a_host_atom_Å": 0.15, "the_cell's_moment_μB": 1, "moment_on_the_guest_μB": 0.07, "highest_filled_orbital": {"eV": 0.99, "percent_on_the_guest": 8}, "lowest_empty_orbital": {"eV": 1.35, "percent_on_the_guest": 7}}}}, "DD-RSH-CAM": {"moments_and_shares": "Hirshfeld's and Voronoi's, in our DFT code", "by_charge": {"+1": {"nearest_atoms_Å": {"Te": [2.83, 2.83, 2.83, 2.83, 2.84, 2.84]}, "largest_move_of_a_host_atom_Å": 0.16, "the_cell's_moment_μB": 0, "highest_filled_orbital": {"eV": -0.01, "percent_on_the_guest": 0}, "lowest_empty_orbital": {"eV": 1.25, "percent_on_the_guest": 8}}, "0": {"nearest_atoms_Å": {"Te": [2.83, 2.83, 2.83, 2.83, 2.83, 2.83]}, "largest_move_of_a_host_atom_Å": 0.16, "the_cell's_moment_μB": 1, "moment_on_the_guest_μB": 0.06, "highest_filled_orbital": {"eV": 0.9, "percent_on_the_guest": 8}, "lowest_empty_orbital": {"eV": 1.31, "percent_on_the_guest": 7}}}}}, "structure": {"host": {"relaxed_in": "r²SCAN+rVV10", "relaxed_by": "our DFT code", "cell": {"a": 3.542, "c": 14.181}, "sites": [["Mo", "2c", "1/3", "2/3", 0.25], ["Te", "4f", "1/3", "2/3", 0.6235]], "starting_structure": "a measured one from the Crystallography Open Database"}, "defect_in_r²SCAN+rVV10": {"supercell_vectors_Å": [[10.627, 0.0, 0.0], [5.313, 9.203, 0.0], [0.0, 0.0, 14.181]], "the_16_nearest_atoms_from_the_guest_by_charge_Å": {"+1": [["Te", -1.79, -1.04, -1.9], ["Te", 0.01, -2.07, 1.91], ["Te", -1.79, 1.05, 1.91], ["Te", 0.0, 2.08, -1.9], ["Te", 1.8, -1.04, -1.9], ["Te", 1.8, 1.04, 1.9], ["Mo", -1.78, -1.02, 3.66], ["Mo", -1.78, 1.03, -3.66], ["Mo", 0.01, -2.06, -3.66], ["Mo", 1.79, -1.02, 3.66], ["Mo", 1.79, 1.03, -3.66], ["Mo", 0.0, 2.07, 3.66], ["Te", -3.52, -2.03, 1.82], ["Te", -3.53, 2.04, -1.83], ["Te", 3.54, 2.04, -1.83], ["Te", 3.54, -2.03, 1.83]], "0": [["Te", 0.0, -2.07, 1.9], ["Te", 0.0, 2.08, -1.9], ["Te", -1.8, 1.05, 1.9], ["Te", -1.8, -1.04, -1.89], ["Te", 1.8, -1.04, -1.9], ["Te", 1.81, 1.05, 1.89], ["Mo", 1.78, -1.02, 3.65], ["Mo", -1.78, 1.03, -3.65], ["Mo", 0.0, -2.06, -3.65], ["Mo", 0.0, 2.06, 3.65], ["Mo", -1.78, -1.02, 3.66], ["Mo", 1.79, 1.03, -3.66], ["Te", -3.53, 2.04, -1.83], ["Te", -3.53, -2.03, 1.83], ["Te", 3.54, -2.03, 1.83], ["Te", 3.54, 2.04, -1.83]]}}}, "notes": {"on all the methods": ["Charges from +3 to −1 were calculated, in a supercell of 54 atoms whose images lie 10.6 Å apart. There, at one mean-value k-point, away from Γ, VASP relaxed 90 defect structures with PBEsol, and then, with r²SCAN+rVV10, the best at each charge that the defect held. A relaxation stops, often at its first step in the second functional, once it is predicted to gain under 4 meV more in the first or 8 meV in the second (16 after its first step), and that gain is counted. One that runs out of steps may have up to 50 meV left. The size correction (after Kumagai and Oba) uses a static permittivity of 9 to 20 by axis. That correction takes the crystal as uniform, and served for the search's comparisons of sites, structures and spins in PBEsol and r²SCAN+rVV10, and for relaxation energies. For the formation energies and levels it was then replaced, in each functional and supercell, by a like correction for a Gaussian charge in a stack of dielectric slabs, one for each layer, with 0.5 Å of vacuum between them and the same overall permittivities. That includes a dipole across the nearest gap between layers, whose size was matched to the far atoms' potentials. None of the tests against measurements used the slabs. Of the structures in PBEsol, 72 began from random places, at charges of +1, 0 and −1. An earlier best structure at each such charge was also relaxed further in PBEsol, towards a tolerance of 0.2 meV. Where PBEsol left other forms near the best there, the lowest few were relaxed in r²SCAN+rVV10 too. That stage found no clearly lower state that is counted.", "Only its likeliest places and some random ones were calculated, so a lower one may have been missed.", "A guest that takes a host atom's site, and leaves that atom between the others, can count as this defect too, but the search often misses such forms. The values aren't compared with those of the two as separate defects, which may cost less.", "Only the nearest neighbours are listed, so longer bonds may be left out.", "Every value leaves out spin–orbit coupling, which in r²SCAN+rVV10 hardly changes the host's gap.", "The host was relaxed with its symmetry kept. On a coarser k-mesh that both codes took, VASP's gap with the supercell's PAW files differs from our DFT code's in HSE06 by −0.004 eV (−0.3%), and in DD-RSH-CAM by +0.008 eV (+0.7%).", "DD-RSH-CAM's share of exact exchange comes from the electronic permittivity in r²SCAN, and wasn't made self-consistent. Fitted to the screening in the random-phase approximation on r²SCAN's bands, its inverse range is 1.32 Å⁻¹.", "The search can still miss a lower structure. In 91 settled defects of a random sample, twelve further random starting structures at each charge that they held lowered the least energy at some Fermi level by over 0.1 eV in 11, in r²SCAN's first supercell. The median of those falls was 0.4 eV (17% of the gap), and the largest 1.9 eV. Counting unstable charges too, 27 of 424 states fell by over 0.1 eV. This record's search had one more round than was tested there, and how often that still misses a structure wasn't measured.", "To scale any error here, 0.1 eV is 8.4% of this crystal's gap in HSE06. The tests and other runs of ours that the methods' notes cite mostly used earlier builds of the programs."], "on r²SCAN+rVV10": ["Aligned by the mean electrostatic potential, HSE06's valence-band top lies 0.25 eV below r²SCAN+rVV10's, and its conduction-band bottom 0.08 eV above r²SCAN+rVV10's, whose gap is 0.86 eV with the supercell's settings. Unless it is said below, a deep level stays put while those edges move, so its depth changes by that edge's shift.", "With r²SCAN+rVV10, VASP also relaxed the states that are stable or nearly so in a larger supercell, of 114 atoms whose images lie 15.4 Å apart, and corrected them likewise. That changed their energies by +0.01 eV at +1, −0.03 eV at 0 and −0.09 eV at −1. In that cell they and the perfect crystal were last relaxed with four k-points in place of one, which by itself changed their energies by up to 0.01 eV, except that a state with a trapped or a widely spread carrier kept one, and takes that change from a state without it. The results include those changes, while the structures are the first cell's. Any other charge takes the change of the nearest one that was repeated. Counting from the valence-band top, the first cell alone gave (+1/0) at 1.15 eV.", "At a charge of 0 the electron has a wide orbital made of the band's own states, so that electron's energy is counted from the conduction-band bottom, and moves with it from r²SCAN to HSE06.", "At a charge of +1, it has 6 Te at 2.82 Å. At a charge of 0, with one unpaired electron and 64% of the atoms' spin on eight Mo, it has 6 Te at 2.81 Å.", "Each layer's mean position in its plane was held, since in a supercell one defect can make whole layers slide, as it couldn't in a large crystal. Where Ag has a partly filled d or f shell, its levels are less sure, since r²SCAN misplaces such a shell.", "With the Fermi level at the valence-band top, the formation energy is 3.15 eV at a charge of −1. By these runs that charge is never stable, and in a larger cell the defect may not keep it.", "The level (+1/0) is probably shallow, since nearly all of its depth is the correction for the cell's size.", "The chemical potentials rest on energies at 0 K in r²SCAN+rVV10, by our DFT code, of the elements, the host and any competing phases, each relaxed within its symmetry and searched for lower magnetic states in small cells. Those phases were picked from lists of known and predicted crystals by earlier calculations and learned potentials' estimates, so one may have been missed. Unmeasured cells that seem to be only the host with a little of the guest weren't counted."], "on HSE06": ["Our DFT code then relaxed the perfect cell and three of the defect's structures in HSE06, on the same lattice but without dispersion forces. The perfect cell's atoms moved by up to 0.02 Å, which gained 0.13 eV, and the defect's structures were given the same moves beforehand. The valence-band top and the gap of 1.21 eV are HSE06's by our DFT code for the crystal's own cell, whose atoms were relaxed likewise, but on a k-mesh and with its symmetry kept. That widened the gap by 0.02 eV.", "A carrier is widely spread in the hybrid. Such an electron's level is less sure, and for interstitial 3d metals in Si has come out too shallow.", "At each structure's end our DFT code searched for a lower electronic state, with the net spin free. The atoms were held in that search, so it can miss a state that is lower only once they have moved. At a charge of −1 that search didn't finish.", "With r²SCAN+rVV10, VASP also relaxed the states that are stable or nearly so in a larger supercell, of 114 atoms whose images lie 15.4 Å apart, and corrected them likewise. That changed their energies by +0.01 eV at +1, −0.03 eV at 0 and −0.09 eV at −1. In that cell they and the perfect crystal were last relaxed with four k-points in place of one, which by itself changed their energies by up to 0.01 eV, except that a state with a trapped or a widely spread carrier kept one, and takes that change from a state without it. HSE06 wasn't run in that cell, and its energies at those charges are given the same changes. Any other charge takes the change of the nearest one that was repeated.", "As the Fermi level rises through the gap, the defect's charge goes from +1 to 0. (+1/0) lies 1.04 eV above the valence-band top and 0.16 eV below the conduction-band bottom. No negative state was found to be stable in the gap (though the crossing (0/−1) lies only 0.01 eV inside the conduction band).", "Counting from the valence-band top, the study from r²SCAN+rVV10's energies, in HSE06's gap of 1.19 eV on r²SCAN's structure, has (+1/0) at 1.12 eV.", "At a charge of +1, it has 6 Te at 2.83 Å. At a charge of 0, with one unpaired electron and 60% of the atoms' spin on eight Mo, it has 6 Te at 2.83 Å.", "The defect's own relaxation in HSE06 gained 0.00 eV at +1, 0.00 eV at 0 and 0.00 eV at −1. At a charge of 0 a carrier has a wide orbital, which in so small a cell gains up to 0.09 eV too much by exchange with itself, so it may be bound that much less.", "The following capture's numbers are only for information, and aren't settled, since a carrier has a wide orbital, which so small a cell confines. At a charge of 0 the defect can capture a hole from the valence-band top, which frees 1.04 eV. The atoms then move, by 0.7 amu^½ Å in mass-weighted distance, and give 0.02 eV to phonons, so the emission peaks at 1.03 eV. They relax too little within the cell for the phonons' energy to be told from noise, but by a classical estimate the band is 0.07 eV wide at half its height at 300 K. As it came, that energy is 26 meV, for a Huang–Rhys factor of 0.8, which is only for information. The two states' parabolas cross 13.5 eV up, which is the classical barrier to capture without light. Any error in HSE06's gap passes into these energies.", "Each layer's mean position in its plane was held, since in a supercell one defect can make whole layers slide, as it couldn't in a large crystal. Where Ag has a partly filled d or f shell, its levels are less sure, since its starting structures and spins come from semilocal functionals, and a hybrid too can misplace such a shell."], "on DD-RSH-CAM": ["Our DFT code then relaxed the perfect cell and three of the defect's structures in DD-RSH-CAM, on the same lattice but without dispersion forces. The perfect cell's atoms moved by up to 0.02 Å, which gained 0.09 eV, and the defect's structures were given the same moves beforehand. The valence-band top and the gap of 1.14 eV are DD-RSH-CAM's by our DFT code for the crystal's own cell, whose atoms were relaxed likewise, but on a k-mesh and with its symmetry kept. That widened the gap by 0.01 eV. DD-RSH-CAM's share of exact exchange falls from 100% at short range to 6% at long range, which is the inverse of the crystal's electronic permittivity, and is half way between at 0.4 Å. Where a band edge is made of d levels whose shell isn't full, DD-RSH-CAM's gap can be far too wide: by 1 to 3 eV in the monoxides from MnO to NiO (Liu et al., 2020, J. Phys.: Condens. Matter 32, 015502). In our tests it is 0.7 eV too wide in TiO₂, whose shell is empty, and in LiCoO₂, whose cobalt has no moment, it is 6.5 eV where HSE06 gives 4.2.", "A carrier is widely spread in the hybrid. Such an electron's level is less sure, and for interstitial 3d metals in Si has come out too shallow.", "At each structure's end our DFT code searched for a lower electronic state, with the net spin free. The atoms were held in that search, so it can miss a state that is lower only once they have moved. At a charge of −1 it found a state 0.12 eV lower, with a net moment of 0.0 μB, which isn't counted, since the host's atoms take moments in it.", "With r²SCAN+rVV10, VASP also relaxed the states that are stable or nearly so in a larger supercell, of 114 atoms whose images lie 15.4 Å apart, and corrected them likewise. That changed their energies by +0.01 eV at +1, −0.03 eV at 0 and −0.09 eV at −1. In that cell they and the perfect crystal were last relaxed with four k-points in place of one, which by itself changed their energies by up to 0.01 eV, except that a state with a trapped or a widely spread carrier kept one, and takes that change from a state without it. DD-RSH-CAM wasn't run in that cell, and its energies at those charges are given the same changes. Any other charge takes the change of the nearest one that was repeated.", "As the Fermi level rises through the gap, the defect's charge goes from +1 to 0. (+1/0) lies 0.98 eV above the valence-band top and 0.16 eV below the conduction-band bottom. No negative state was found to be stable in the gap (though the crossing (0/−1) lies only 0.02 eV inside the conduction band).", "Counting from the valence-band top, the study from r²SCAN+rVV10's energies, in HSE06's gap of 1.2 eV, has (+1/0) at 1.12 eV. That puts (+1/0) 0.07 eV below HSE06's conduction-band bottom.", "At a charge of +1, it has 6 Te at 2.83 Å. At a charge of 0, with one unpaired electron and 61% of the atoms' spin on seven Mo, it has 6 Te at 2.83 Å.", "The defect's own relaxation in DD-RSH-CAM gained 0.00 eV at +1, 0.01 eV at 0 and 0.00 eV at −1. At a charge of 0 a carrier has a wide orbital, which in so small a cell gains up to 0.11 eV too much by exchange with itself, so it may be bound that much less.", "The following capture's numbers are only for information, and aren't settled, since a carrier has a wide orbital, which so small a cell confines. At a charge of 0 the defect can capture a hole from the valence-band top, which frees 0.98 eV. The atoms then move, by 0.7 amu^½ Å in mass-weighted distance, and give 0.02 eV to phonons, so the emission peaks at 0.96 eV. They relax too little within the cell for the phonons' energy to be told from noise, but by a classical estimate the band is 0.07 eV wide at half its height at 300 K. As it came, that energy is 25 meV, for a Huang–Rhys factor of 0.8, which is only for information. The two states' parabolas cross 12.0 eV up, which is the classical barrier to capture without light. Any error in DD-RSH-CAM's gap passes into these energies.", "Each layer's mean position in its plane was held, since in a supercell one defect can make whole layers slide, as it couldn't in a large crystal. Where Ag has a partly filled d or f shell, its levels are less sure, since its starting structures and spins come from semilocal functionals, and a hybrid too can misplace such a shell."]}, "run_times": ["HSE06 single point, with a search for lower states, in our DFT code, 2 runs (54 to 55 atoms): 216 to 724 s each on 8 vCPUs (Intel Xeon).", "HSE06 relaxation, with a search for lower states, in our DFT code, 4 runs (54 to 55 atoms): 332 to 4,283 s each on 8 vCPUs (AMD EPYC, Intel Xeon).", "HSE06 band edges of the host in our DFT code, 2 runs (6 atoms): 9 to 10 s each on 16 vCPUs (Intel Xeon).", "HSE06 relaxation of the host's own cell in our DFT code (6 atoms): 12 s on 8 vCPUs (AMD EPYC).", "DD-RSH-CAM single point, with a search for lower states, in our DFT code, 2 runs (54 to 55 atoms): 263 to 1,461 s each on 8 vCPUs (Intel Xeon).", "DD-RSH-CAM relaxation, with a search for lower states, in our DFT code, 4 runs (54 to 55 atoms): 308 to 6,256 s each on 8 vCPUs (AMD EPYC, Intel Xeon).", "DD-RSH-CAM band edges of the host in our DFT code, 2 runs (6 atoms): 14 to 15 s each on 16 vCPUs (Intel Xeon).", "DD-RSH-CAM relaxation of the host's own cell in our DFT code (6 atoms): 12 s on 8 vCPUs (AMD EPYC).", "HSE06 single point of a reference in our DFT code (1 atoms): 9 s on 8 vCPUs (AMD EPYC).", "r²SCAN+rVV10 single point, with a search for lower states, in our DFT code, 3 runs (54 to 55 atoms): 167 to 416 s each on 8 vCPUs (AMD EPYC, Intel Xeon).", "r²SCAN+rVV10 single point of a reference in our DFT code (1 atoms): 4 s on 8 vCPUs (AMD EPYC)."]}